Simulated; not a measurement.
{"formula": "BaY2NiO5", "space_group": "Immm", "property": "phonon spectrum", "method": {"name": "harmonic phonons by finite displacements in r²SCAN+U", "program": "The DFT code for the forces and phonopy 4.13 for the interpolation, with our own scripts for the force constants and sums", "known_error": "In our tests of r²SCAN on magnetic insulators, mostly with a U, the highest optical frequency at Γ, without any longitudinal shift, was typically 1% from the measured one and at worst 35% (17 crystals), and the entropy, which lacks the spins' part, up to 22% too low (4)."}, "notes": ["The force constants are from frozen waves at 6 distinct wavevectors, on a superlattice that is at least 7 Å across.", "Its magnetic state has less symmetry than its space group, as has any distortion that comes with it, which can split modes, and where it makes two kinds of one named point, the softer is listed.", "The LO–TO splitting is from Born charges and ε∞ found by perturbation theory with PBEsol+U, on the crystal as relaxed in PBEsol+U, with a U of 6.2 eV on Ni, so the longitudinal modes and the highest frequency are less sure than the rest.", "The optical frequencies at Γ are without the shift of the longitudinal modes.", "On a superlattice under 10 Å across the displacements may be off by 5% or more, since it has few of the long waves on which they rest.", "The sums over the modes are given whether or not the crystal survives to each temperature, and leave out anharmonicity, thermal expansion and the spins' part.", "An instability between the calculated wavevectors could be missed, as could a weak one to a uniform strain.", "The Debye temperature is that of a Debye spectrum with the same mean frequency, and can lie far from the usual one, which rests on the sound waves.", "The dispersion's lines are in the reciprocal axes of the conventional cell, and run from Γ up to the wave that doubles the primitive cell. A point with * is interpolated, which is least sure for the lowest branches, and can make a real mode imaginary. At ζ = 0 the longitudinal modes have their shift for that direction. On a superlattice under 10 Å across, a low mode with * can be off by half or more, as one was in our test of HfVGe. The moments make some equivalent directions unlike. Each line is only one of those, and its indices don't say which.", "Wavevectors q are in the reciprocal axes of the conventional cell.", "The remaining notes are on the crystal's structure and ground state.", "A real form can lie above another if it is made at high pressure or temperature. DFT can also misrank two forms, as r²SCAN puts rutile above anatase, and hcp Co above bcc.", "In our tests on oxides of divalent Mn or Ni, the gap in r²SCAN with a U was mostly too narrow, by up to 1.8 eV.", "r²SCAN+U can choose the wrong magnetic order, or give one to a crystal that really has none."], "caution": "The crystal's structure or ground state is in some doubt; see the notes after the results.", "values": {"has_imaginary_modes": false, "highest_frequency_cm-1": 796, "optical_frequencies_at_gamma_cm-1": [50, 107, 111, 122, 154, 172, 181, 194, 216, 230, 240, 266, 275, 305, 316, 329, 338, 382, 411, 426, 427, 531, 567, 769], "highest_longitudinal_frequency_at_gamma_cm-1": 796, "frequencies_at_zone_boundary_cm-1": {"q = (0, 0, 1)": [40, 71, 88, 100, 105, 118, 143, 167, 181, 187, 192, 192, 215, 219, 246, 277, 291, 324, 334, 370, 392, 441, 469, 492, 535, 613, 769], "q = (0, 1/2, 1/2)": [43, 87, 88, 94, 108, 128, 137, 168, 187, 190, 211, 216, 247, 253, 288, 290, 318, 325, 335, 350, 397, 419, 467, 483, 558, 568, 769], "q = (1/2, 0, 1/2)": [64, 85, 91, 107, 125, 136, 162, 168, 170, 194, 196, 213, 235, 249, 285, 300, 315, 335, 372, 385, 395, 403, 441, 449, 532, 538, 752], "q = (1/2, 1/2, 0)": [83, 90, 98, 124, 126, 150, 154, 168, 183, 202, 230, 237, 238, 246, 299, 306, 330, 341, 359, 399, 408, 409, 450, 454, 499, 526, 752]}, "dispersion_cm-1": {"(ζ, 0, 0)": {"ζ = 0": [0, 0, 0, 67, 107, 111, 122, 154, 172, 181, 216, 230, 236, 240, 266, 275, 316, 329, 338, 382, 411, 426, 427, 462, 531, 567, 796], "ζ = 1/2*": [71, 82, 92, 108, 135, 136, 154, 172, 178, 183, 184, 224, 231, 244, 276, 315, 323, 335, 366, 384, 395, 403, 438, 452, 528, 542, 752], "ζ = 1": [40, 71, 88, 100, 105, 118, 143, 167, 181, 187, 192, 192, 215, 219, 246, 277, 291, 324, 334, 370, 392, 441, 469, 492, 535, 613, 769]}, "(0, ζ, 0)": {"ζ = 0": [0, 0, 0, 50, 109, 111, 145, 154, 172, 182, 194, 216, 230, 240, 266, 305, 316, 329, 334, 338, 411, 426, 427, 531, 545, 567, 769], "ζ = 1/2*": [42, 81, 92, 100, 106, 129, 134, 157, 190, 203, 209, 213, 249, 256, 283, 289, 322, 323, 332, 343, 399, 428, 464, 485, 554, 570, 769], "ζ = 1": [40, 71, 88, 100, 105, 118, 143, 167, 181, 187, 192, 192, 215, 219, 246, 277, 291, 324, 334, 370, 392, 441, 469, 492, 535, 613, 769]}, "(0, 0, ζ)": {"ζ = 0": [0, 0, 0, 50, 107, 119, 122, 154, 172, 181, 194, 230, 240, 242, 266, 275, 305, 316, 329, 382, 394, 426, 427, 531, 541, 591, 769], "ζ = 1/2*": [39, 42, 73, 87, 103, 117, 121, 151, 164, 193, 195, 220, 229, 243, 243, 285, 288, 327, 328, 375, 392, 434, 445, 511, 541, 603, 769], "ζ = 1": [40, 71, 88, 100, 105, 118, 143, 167, 181, 187, 192, 192, 215, 219, 246, 277, 291, 324, 334, 370, 392, 441, 469, 492, 535, 613, 769]}}, "density_of_states": {"bin_width_cm-1": 40, "percent_of_modes": [0, 4, 13, 10, 10, 10, 8, 8, 8, 7, 6, 4, 3, 5, 1, 0, 0, 0, 1, 3]}, "mean_frequency_cm-1": 286, "mean_frequency_by_element_cm-1": {"Ba": 94, "Y": 196, "Ni": 231, "O": 371}, "debye_temperature_of_the_mean_frequency_K": 549, "widest_gap_cm-1": 139, "branch_groups": [{"branches": 26, "range_cm-1": [0, 613], "kinetic_energy_percent": {"O": 54, "Y": 23, "Ba": 12, "Ni": 11}}, {"branches": 1, "range_cm-1": [752, 796], "kinetic_energy_percent": {"O": 90}}], "zero_point_energy_meV_per_atom": 53.2, "vibrational_free_energy_meV_per_atom": {"50 K": 53, "100 K": 51, "200 K": 39, "298 K": 19, "600 K": -83, "1000 K": -274}, "vibrational_entropy_J_per_K_mol_atoms": {"50 K": 1.8, "100 K": 6.5, "200 K": 16.1, "298 K": 23.8, "600 K": 39.5, "1000 K": 51.9}, "isochoric_heat_capacity_J_per_K_mol_atoms": {"50 K": 3.9, "100 K": 10.1, "200 K": 17.6, "298 K": 20.8, "600 K": 23.7, "1000 K": 24.5}, "isochoric_specific_heat_at_298_K_J_per_g_K": 0.413, "mean_on_site_force_constant_N_per_m": {"Ba": 86, "Y": 239, "Ni": 253, "O": 153}, "rms_displacement_along_one_axis_at_298_K_Å": {"Ba": 0.092, "Y": 0.062, "Ni": 0.073, "O": 0.088}, "rms_displacement_along_one_axis_at_0_K_Å": {"Ba": 0.039, "Y": 0.034, "Ni": 0.04, "O": 0.06}, "rms_displacement_by_axis_at_298_K_Å": {"Ba": {"a": 0.109, "b": 0.08, "c": 0.085}, "Y": {"a": 0.066, "b": 0.062, "c": 0.058}, "Ni": {"a": 0.05, "b": 0.088, "c": 0.076}, "O": {"a": 0.086, "b": 0.094, "c": 0.083}}}, "measured": ["Measured: Debye temperature 390 K (calorimetric, low-temperature specific heat).", "Measured: highest zone-centre phonon 759 cm⁻¹ (295 K, infrared reflectivity)."], "structure": {"cell": {"a": 3.772, "b": 5.761, "c": 11.346}, "sites": [["Ba", "2a", 0, 0, 0], ["Y", "4j", 0.5, 0, 0.297], ["Ni", "2c", 0.5, 0.5, 0], ["O", "2d", 0.5, 0, 0.5], ["O", "8l", 0, 0.2404, 0.3508]], "relaxed_in": "r²SCAN+U (U = 2.4 eV on Ni)", "starting_structure": "a measured one from the Crystallography Open Database"}, "ground_state": {"method": "r²SCAN+U", "program": "dft", "energy_above_hull_meV_per_atom": 9, "magnetic_order": "antiferromagnetic"}, "notes_on_the_results": {"notes": ["The zone's boundary is listed only where a wave doubles the cell. The softest mode there has 99% of its kinetic energy on Ba, and moves the atoms mostly along a. Ba moves furthest.", "The forces are those of its calculated antiferromagnetic order at 0 K.", "The remaining notes are on the crystal's structure and ground state.", "The crystal lies 9 meV per atom above another structure of this formula, one built by analogy with a form of BaY₂CoO₅, in space group Pnma."]}, "run_times": {"this_property": ["r²SCAN+U single point, 82 runs (spin-polarised): from 9 s (18 atoms, 64 k-points) to 34 s (36 atoms, 32 k-points) on 16 vCPUs (AMD EPYC), summing to 31 min.", "PBEsol+U single point (18 atoms, 36 k-points, spin-polarised): 15 s on 4 vCPUs (AMD EPYC).", "PBEsol+U single point (18 atoms, 200 k-points, spin-polarised): 16 s on 16 vCPUs (AMD EPYC).", "PBEsol+U relaxation (18 atoms, 36 k-points, spin-polarised, 6 steps): 9 s on 16 vCPUs (AMD EPYC).", "PBEsol+U single point with band energies, 2 runs (18 atoms, 200 k-points, spin-polarised): 32 s (bands at 93 k-points) and 37 s (bands at 29 k-points) on 16 vCPUs (AMD EPYC).", "PBEsol+U DFPT permittivity and Born charges with their ground state (18 atoms, 72 k-points, 288-point k-mesh for the field's response in a reduced basis, spin-polarised): 4.1 min on 16 vCPUs (AMD EPYC).", "phonopy, phonon spectrum and thermal properties from given force constants (9 atoms): 5 s on 4 vCPUs (Intel Xeon).", "phonopy, phonon density of states from given force constants (9 atoms): 3 s on 4 vCPUs (Intel Xeon).", "phonopy, phonon dispersion from given force constants (9 atoms): 2 s on 4 vCPUs (Intel Xeon).", "Together these used 9.9 vCPU-hours."]}}